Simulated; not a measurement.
{"formula": "MnNiGe", "space_group": "P6_3/mmc", "property": "relaxed structure and formation energy", "method": {"name": "r²SCAN", "program": "dft", "known_error": "On magnetic metals in our tests, it missed measured formation enthalpies by 0.08 eV per atom and volumes by 2% on average. Its competing phases and elements may have used one too. Put on one zero, their energies agreed within 0.13 meV per atom in nine of ten, but about one magnetic run in fifty ended in another state."}, "notes": ["A learned potential took the relaxation's first steps, and DFT finished it. No distortion of lower symmetry was looked for, except any that an order of spins or orbitals brings, so the crystal may be unstable against one.", "The hull is built from a list of measured and predicted phases of these elements, in the same method. Most of those were relaxed by a learned potential and then loosely by DFT, which in a few left the potential's cell as it was.", "In our tests the cohesive energies of 22 transition metals missed by 0.4 eV per atom on average, and a compound carries its elements' errors in proportion.", "The states at the Fermi level are averaged over about 0.1 eV.", "The formation energy is relative to antiferromagnetic δ-Mn (lower in r²SCAN than its usual form), ferromagnetic fcc Ni and diamond Ge.", "The relaxed crystal is itself among the listed phases, one from the Materials Project.", "A non-collinear magnetic order, of which none was calculated, may be lower.", "r²SCAN can give a metal moments that are too large, or that the real one lacks, and can choose the wrong order.", "r²SCAN's large moments on Mn made several metals' volumes over 5% too large in our tests."], "caution": "Some of these results are doubtful; see the notes after them.", "values": {"formation_energy_eV_per_atom": -0.294, "energy_above_hull_meV_per_atom": 39, "cohesive_energy_eV_per_atom": 4.21, "band_gap_eV": 0.0, "states_at_fermi_level_per_eV_per_atom": 0.31, "unenhanced_sommerfeld_coefficient_mJ_per_K2_per_mol_of_atoms": 0.72, "density_g_per_cm3": 7.89, "volume_Å3_per_atom": 13.07, "magnetic_order": "antiferromagnetic", "kind_of_order_is_decided_in_this_method": true, "net_moment_μB_per_formula_unit": 0.0, "dimensions_of_bonding": 3, "is_polar": false, "nearest_neighbours_Å": {"Ni–Ge": 2.35, "Mn–Ge": 2.72}, "neighbours": {"Mn": "6 Ge at 2.72 Å, 6 Ni at 2.72 Å and 2 Mn at 2.74 Å", "Ni": "5 Ge (3 at 2.35 and 2 at 2.74 Å) and 6 Mn at 2.72 Å", "Ge": "5 Ni (3 at 2.35 and 2 at 2.74 Å) and 6 Mn at 2.72 Å"}, "shortest_distances_of_other_pairs_Å": {"Ni–Ni": 3.61, "Ge–Ge": 3.61}, "lowest_mixture_of_other_formulas": [{"formula": "Mn2Ni3Ge", "space_group": "P6_3/mmc", "share_of_atoms": 0.375, "formation_energy_eV_per_atom": -0.312, "structure_is_from": "our own calculations"}, {"formula": "Mn5Ge3", "space_group": "P6_3/mcm", "share_of_atoms": 0.333, "formation_energy_eV_per_atom": -0.193, "structure_is_from": "the Materials Project"}, {"formula": "NiGe", "space_group": "Pnma", "share_of_atoms": 0.292, "formation_energy_eV_per_atom": -0.263, "structure_is_from": "the Materials Project"}], "energy_above_that_mixture_meV_per_atom": -36}, "structure": {"cell": {"a": 4.066, "c": 5.476}, "sites": [["Mn", "2a", 0, 0, 0], ["Ni", "2c", "1/3", "2/3", 0.25], ["Ge", "2d", "1/3", "2/3", 0.75]], "relaxed_in": "r²SCAN", "before_relaxation": {"source": "a calculated one from the Materials Project", "space_group": "P6_3/mmc", "cell": {"a": 4.037, "c": 5.39}, "sites": [["Mn", "2a", 0, 0, 0], ["Ni", "2c", "1/3", "2/3", 0.25], ["Ge", "2d", "1/3", "2/3", 0.75]]}}, "notes_on_the_results": {"notes": ["The crystal lies 39 meV per atom above another structure of this formula, one from our own calculations in space group P-62m. That structure has a formation energy of −0.334 eV per atom and 13.2 Å³ per atom, and is listed with 9 atoms in its primitive cell. On its own mesh of k-points, that structure's gap is zero in r²SCAN.", "In its magnetic order, a distortion strains the crystal by up to 0.6% and shifts atoms by up to 0.02 Å, which is averaged out in the structure that is given."]}, "run_times": {"relaxation_and_ground_state": ["r²SCAN single point, 16 runs (spin-polarised): from 6 s (6 atoms, 700 k-points, light settings) to 2.4 min (12 atoms, 432 k-points, light settings) on 4 vCPUs, summing to 8.3 min.", "r²SCAN relaxation, 3 runs (6 atoms, spin-polarised, 6 steps): from 32 s (1,440 k-points) to 65 s (1,296 k-points) on 4 vCPUs, summing to 2.4 min.", "r²SCAN relaxation (12 atoms, 324 k-points, spin-polarised, 5 steps): 16 s on 16 vCPUs (AMD EPYC).", "r²SCAN relaxation (12 atoms, 240 k-points, spin-polarised, 5 steps): 4 s on one H100 GPU.", "r²SCAN single point with band energies (12 atoms, 720 k-points, bands at 250 k-points, spin-polarised): 4 s on one H100 GPU.", "Together these used 47 vCPU-minutes and 7 s of an H100."]}}